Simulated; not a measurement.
{"material": "amorphous SiO₂/largely crystalline HfO₂ with an oxide layer of 75% Ag and 25% Mo", "family": "dipole layers between amorphous silica and largely crystalline hafnia", "design": {"dopant": "Mo", "codopant": "Ag", "share": 75}, "added_cations_1e14_per_cm2": {"Ag": 5.44, "Mo": 1.81}, "method": "Learned potentials made this structure. NEP89 quenched the two films, and PET-MAD relaxed them, and then, with every mass set to 25 u, melted the middle of the stack at 5000 K, held it at 3200 K for 4.5 ps, cooled it to 1400 K in 9 ps and then to 100 K, and relaxed it. r²SCAN at 500 eV (PAW, Γ point, dipole correction) then relaxed it for up to 12 steps, towards 0.12 eV/Å. Atoms tagged 0 stayed where the potentials put them, and those tagged 2 moved as one body. The undoped stacks' and crystalline oxides' values were calculated beforehand in the DFT code, with the same PAW files. A threshold shift is the vacuum step of a blank, which is the same stack with a layer of HfO₂, less this stack's.", "check_against_measurements": "This method missed its check: for six elements, differences between mean shifts were 0.32 V off, where 0.25 was allowed and predicting no change gives 0.44. That supports a large change's direction, and not its size. The other quantities are unchecked. No measured shift was compared for Ag. No measured shift was compared for Mo.", "limits": "There is no silicon channel, gate metal or fixed charge, and the layer was put at the interface by hand. The potentials have no explicit long-range electrostatics. PET-MAD's energies favour large dipoles more than r²SCAN's do, so it probably exaggerates differences between layers. The slab's free faces can set its gap. The melt's height is fixed by an assumed volume for each oxide, which the added thickness mostly repeats.", "note": "This is one small glass. Its step scatters from glass to glass by 0.6 to 1.2 V, depending on the layer, so only the mean of many is a prediction. A state's shares are as the DFT code divides it among the atoms, and another division would give other shares.", "zero_of_the_shifts": "The blank only adds HfO₂ to HfO₂, which should shift nothing, yet its vacuum step lies 0.26 ± 0.05 V from that of the stack with no layer, for an unknown cause. So the zero of these shifts is unsure by about that much, and those from the blank were mostly more negative than the measured ones.", "threshold_shift_of_all_cells_V": {"mean": -0.892, "standard_error": 0.084, "cells": 124, "mean_from_the_stack_with_no_layer": -0.617}, "r2SCAN": {"vacuum_step_hafnia_less_silica_eV": -0.053, "slab_gap_eV": 2.03, "highest_filled_state_shares": {"Si": 0.0, "O": 0.96, "Hf": 0.04, "Ag": 0.0, "Mo": 0.0}, "lowest_empty_state_shares": {"Si": 0.02, "O": 0.38, "Hf": 0.01, "Ag": 0.26, "Mo": 0.33}, "threshold_shift_V": -2.039, "largest_force_left_eV_per_angstrom": 0.477, "dopants": {"Ag": {"effective_coordination_number": 3.43, "oxygen_bond_angstrom": 2.311, "share_of_its_oxygens_on_Si": 0.58, "share_of_its_oxygens_on_Hf": 0.47}, "Mo": {"effective_coordination_number": 4.05, "oxygen_bond_angstrom": 1.789, "share_of_its_oxygens_on_Si": 0.12, "share_of_its_oxygens_on_Hf": 0.62}}, "Si_O_Si_bridges": 44, "oxygens_on_one_Si": 8, "O_O_bonds": 0}, "structure_from_the_learned_potentials": {"cell_angstrom": [10.5, 10.5, 29.0], "elements": "Si O Si Si Si O O O O Si O O Si O O O O O Si O O Si O O Si Si O Si O Si O O O O Si O O Si O Si O O O Si Si O Si Si Si O Si O O O Si O O O O O O O O Si O O O O O Si O O O Hf Hf Hf Hf Hf Hf O Hf O Hf O O O O O Hf Hf O O O O Hf O O O Hf O O O O O Hf O O O O Hf Hf Hf Hf O O O O O O O O Hf O Hf O O O Hf O O O O Hf O O O O Hf O Hf O O Hf O Ag O O O Ag Ag O Ag O O Ag Ag Mo O O O Mo", "tags": "11110110001110111110001100100110001001000111100100111100011001000011011112122121111121212221122221111212121121221211221111211221112211222222122211111111111111111", "positions_angstrom": [[8.746, 8.497, 11.895], [9.373, 10.007, 12.008], [5.982, 7.617, 11.551], [2.164, 7.052, 9.384], [8.864, 7.868, 6.292], [10.208, 1.905, 11.777], [1.356, 5.791, 9.882], [5.533, 2.681, 6.629], [7.373, 4.471, 5.989], [2.384, 2.802, 8.845], [2.118, 5.074, 16.631], [9.332, 3.873, 10.321], [5.214, 4.712, 11.62], [10.433, 10.126, 8.52], [2.258, 8.096, 10.673], [8.746, 1.074, 9.78], [8.865, 8.206, 10.29], [3.355, 1.836, 9.695], [7.833, 7.424, 9.313], [9.747, 3.645, 5.34], [7.304, 3.575, 8.433], [9.928, 2.061, 5.72], [5.945, 6.079, 12.16], [9.534, 7.496, 12.861], [4.35, 5.27, 8.749], [6.373, 3.944, 7.14], [3.617, 6.978, 15.328], [0.784, 9.171, 7.508], [3.167, 4.187, 8.63], [2.407, 3.944, 13.005], [1.121, 3.975, 11.997], [6.188, 0.344, 5.611], [8.029, 0.079, 7.456], [1.421, 7.861, 8.194], [0.214, 3.194, 10.923], [2.064, 2.247, 7.382], [4.922, 0.519, 7.963], [6.146, 1.874, 11.871], [10.311, 8.581, 6.371], [8.949, 4.845, 6.122], [3.718, 6.763, 8.829], [8.932, 7.031, 16.581], [7.166, 8.431, 12.309], [8.567, 4.47, 8.984], [4.547, 0.771, 9.504], [1.906, 10.106, 6.825], [2.13, 1.106, 6.248], [8.966, 0.953, 11.375], [5.07, 1.144, 6.463], [5.334, 5.141, 7.481], [3.368, 9.082, 11.267], [4.565, 8.222, 11.945], [4.03, 9.86, 10.031], [7.992, 5.841, 9.597], [7.746, 10.481, 5.85], [3.649, 1.097, 5.665], [9.071, 6.394, 5.617], [5.198, 4.895, 10.045], [6.262, 3.513, 11.91], [9.815, 1.931, 7.35], [0.899, 1.515, 5.25], [2.788, 10.068, 12.4], [9.45, 4.824, 7.679], [9.256, 0.728, 8.288], [8.181, 7.773, 7.777], [7.981, 8.925, 5.41], [3.768, 4.326, 12.195], [7.659, 1.409, 12.173], [8.751, 1.072, 5.133], [3.012, 5.502, 15.364], [6.347, 7.713, 9.949], [0.99, 2.79, 9.609], [1.795, 6.902, 20.24], [7.054, 9.184, 23.438], [3.6, 2.784, 19.727], [8.804, 6.6, 22.339], [5.301, 1.348, 22.336], [1.798, 0.423, 18.478], [5.301, 6.598, 22.34], [3.046, 9.304, 17.763], [6.877, 2.614, 19.093], [4.535, 10.016, 15.12], [6.994, 9.444, 19.614], [3.352, 1.646, 18.138], [1.8, 10.479, 23.807], [4.287, 4.353, 15.245], [0.056, 5.192, 21.86], [2.026, 4.107, 19.545], [0.053, 9.187, 23.439], [1.801, 6.598, 22.343], [0.049, 10.441, 21.854], [1.79, 9.463, 19.918], [0.485, 1.95, 17.99], [3.55, 10.436, 21.852], [0.052, 3.935, 23.441], [7.053, 2.462, 22.049], [1.8, 2.785, 23.864], [4.923, 4.038, 18.857], [8.741, 6.189, 18.5], [0.206, 9.762, 17.619], [9.114, 6.852, 20.279], [8.803, 8.036, 23.866], [5.12, 1.414, 12.987], [5.301, 10.477, 23.809], [5.571, 5.947, 18.71], [0.053, 7.717, 22.048], [6.973, 0.632, 18.48], [2.037, 10.49, 15.165], [8.8, 10.478, 23.813], [3.507, 8.228, 19.726], [8.803, 1.349, 22.338], [3.552, 9.185, 23.437], [0.034, 8.442, 20.044], [1.802, 8.039, 23.867], [8.976, 9.543, 19.825], [7.047, 7.569, 18.639], [7.054, 10.435, 21.853], [3.551, 7.711, 22.051], [5.059, 6.828, 20.326], [0.194, 7.317, 18.278], [3.605, 6.692, 18.283], [3.458, 0.708, 13.857], [0.052, 2.469, 22.046], [3.071, 8.854, 15.879], [7.37, 4.749, 18.789], [7.053, 7.711, 22.049], [8.799, 5.227, 23.81], [1.665, 5.763, 18.517], [8.704, 2.409, 19.937], [10.246, 4.735, 18.566], [5.302, 2.785, 23.863], [3.548, 5.184, 21.857], [0.121, 3.007, 19.593], [5.39, 1.917, 20.251], [7.05, 5.185, 21.855], [3.551, 2.462, 22.049], [5.3, 5.226, 23.813], [3.551, 3.933, 23.44], [8.804, 2.786, 23.866], [1.799, 1.35, 22.335], [1.744, 1.638, 20.212], [5.302, 8.036, 23.863], [7.052, 3.933, 23.438], [1.802, 5.228, 23.819], [0.284, 10.4, 13.836], [9.234, 9.409, 15.347], [5.028, 9.425, 19.763], [6.167, 5.81, 16.597], [1.728, 2.66, 16.192], [0.317, 6.425, 11.602], [1.12, 7.951, 15.633], [5.663, 0.212, 16.831], [7.215, 4.416, 14.462], [5.784, 1.322, 10.39], [8.326, 4.905, 12.265], [8.497, 6.474, 14.503], [10.155, 8.482, 16.477], [2.498, 2.526, 13.781], [6.512, 2.944, 16.825], [2.131, 5.154, 14.036], [6.063, 4.286, 15.761]]}, "structure_after_r2SCAN": {"cell_angstrom": [10.5, 10.5, 29.0], "elements": "Si O Si Si Si O O O O Si O O Si O O O O O Si O O Si O O Si Si O Si O Si O O O O Si O O Si O Si O O O Si Si O Si Si Si O Si O O O Si O O O O O O O O Si O O O O O Si O O O Hf Hf Hf Hf Hf Hf O Hf O Hf O O O O O Hf Hf O O O O Hf O O O Hf O O O O O Hf O O O O Hf Hf Hf Hf O O O O O O O O Hf O Hf O O O Hf O O O O Hf O O O O Hf O Hf O O Hf O Ag O O O Ag Ag O Ag O O Ag Ag Mo O O O Mo", "tags": "11110110001110111110001100100110001001000111100100111100011001000011011112122121111121212221122221111212121121221211221111211221112211222222122211111111111111111", "positions_angstrom": [[8.674, 8.6, 11.831], [9.344, 10.076, 11.877], [5.956, 7.708, 11.505], [2.243, 7.212, 9.427], [8.864, 7.868, 6.292], [10.232, 1.994, 11.765], [1.54, 5.987, 10.137], [5.533, 2.681, 6.629], [7.373, 4.471, 5.989], [2.384, 2.802, 8.845], [1.998, 5.835, 16.706], [9.368, 4.003, 10.356], [5.256, 4.83, 11.66], [10.433, 10.126, 8.52], [2.347, 8.495, 10.472], [8.765, 1.163, 9.753], [8.832, 8.183, 10.268], [3.296, 1.757, 9.669], [7.789, 7.425, 9.293], [9.747, 3.645, 5.34], [7.304, 3.575, 8.433], [9.928, 2.061, 5.72], [6.063, 6.183, 12.109], [9.413, 7.597, 12.84], [4.35, 5.27, 8.749], [6.373, 3.944, 7.14], [3.464, 7.534, 15.167], [0.784, 9.171, 7.508], [3.167, 4.187, 8.63], [2.442, 4.177, 13.109], [1.158, 4.061, 12.084], [6.188, 0.344, 5.611], [8.029, 0.079, 7.456], [1.421, 7.861, 8.194], [0.245, 3.315, 10.977], [2.064, 2.247, 7.382], [4.922, 0.519, 7.963], [6.17, 2.033, 11.829], [10.311, 8.581, 6.371], [8.949, 4.845, 6.122], [3.718, 6.763, 8.829], [8.613, 8.212, 16.671], [7.091, 8.623, 12.229], [8.558, 4.485, 8.998], [4.661, 0.903, 9.512], [1.906, 10.106, 6.825], [2.13, 1.106, 6.248], [8.98, 1.066, 11.355], [5.07, 1.144, 6.463], [5.334, 5.141, 7.481], [3.504, 9.251, 11.29], [4.474, 8.114, 11.942], [4.492, 10.007, 10.268], [7.916, 5.845, 9.559], [7.746, 10.481, 5.85], [3.649, 1.097, 5.665], [9.071, 6.394, 5.617], [5.169, 4.904, 10.072], [6.302, 3.657, 12.03], [9.815, 1.931, 7.35], [0.899, 1.515, 5.25], [2.917, 10.228, 12.416], [9.45, 4.824, 7.679], [9.256, 0.728, 8.288], [8.181, 7.773, 7.777], [7.981, 8.925, 5.41], [3.804, 4.58, 12.304], [7.662, 1.506, 12.131], [8.751, 1.072, 5.133], [2.894, 6.061, 15.385], [6.31, 7.764, 9.901], [1.022, 2.924, 9.651], [1.572, 7.92, 20.188], [6.746, 10.26, 23.473], [3.284, 3.892, 19.739], [8.496, 7.676, 22.374], [4.994, 2.424, 22.371], [1.507, 1.463, 18.526], [4.994, 7.674, 22.375], [2.804, 10.418, 17.87], [6.624, 3.676, 19.244], [4.552, 10.523, 15.41], [6.72, 10.465, 19.798], [3.027, 2.718, 18.169], [1.493, 11.555, 23.842], [4.201, 4.963, 15.42], [-0.251, 6.267, 21.895], [1.702, 5.215, 19.51], [-0.254, 10.263, 23.474], [1.494, 7.674, 22.378], [-0.258, 11.517, 21.89], [1.465, 10.534, 19.98], [0.168, 2.976, 18.032], [3.243, 11.512, 21.887], [-0.254, 5.011, 23.476], [6.746, 3.537, 22.084], [1.493, 3.861, 23.899], [4.55, 5.13, 18.795], [8.397, 7.29, 18.576], [-0.013, 10.803, 17.462], [8.757, 7.939, 20.349], [8.496, 9.112, 23.901], [5.097, 1.463, 12.843], [4.994, 11.553, 23.844], [5.269, 7.005, 18.704], [-0.254, 8.793, 22.084], [6.677, 1.662, 18.707], [2.044, 10.504, 15.004], [8.493, 11.553, 23.848], [3.205, 9.325, 19.736], [8.496, 2.425, 22.373], [3.246, 10.26, 23.472], [-0.277, 9.511, 20.131], [1.495, 9.114, 23.902], [8.72, 10.638, 19.813], [6.715, 8.614, 18.712], [6.747, 11.51, 21.888], [3.244, 8.787, 22.086], [4.654, 7.801, 20.316], [-0.19, 8.383, 18.424], [3.408, 7.95, 18.041], [3.496, 0.936, 13.958], [-0.255, 3.545, 22.081], [3.1, 9.288, 16.231], [7.056, 5.822, 18.928], [6.746, 8.787, 22.084], [8.492, 6.303, 23.845], [1.295, 6.832, 18.43], [8.46, 3.462, 20.038], [9.945, 5.818, 18.528], [4.995, 3.861, 23.898], [3.241, 6.26, 21.892], [-0.143, 4.082, 19.605], [5.051, 3.042, 20.3], [6.743, 6.261, 21.89], [3.244, 3.538, 22.084], [4.993, 6.302, 23.848], [3.244, 5.009, 23.475], [8.497, 3.862, 23.901], [1.492, 2.426, 22.37], [1.444, 2.73, 20.24], [4.995, 9.112, 23.898], [6.745, 5.009, 23.473], [1.495, 6.304, 23.854], [0.747, 9.838, 13.238], [9.646, 9.957, 14.931], [4.761, 10.448, 19.943], [6.028, 6.718, 16.602], [1.586, 3.5, 16.274], [0.414, 6.636, 11.737], [1.131, 8.365, 16.298], [5.521, 1.0, 17.051], [7.096, 5.08, 14.59], [5.841, 1.722, 10.259], [8.372, 5.265, 12.439], [8.344, 7.199, 14.75], [10.114, 9.355, 16.487], [2.631, 2.8, 13.939], [6.446, 3.87, 17.082], [2.071, 5.422, 14.094], [5.967, 5.109, 15.918]]}, "run_times": ["melt and quench of 2 cells with the learned potential PET-MAD, 64 runs (161 atoms): 1,907 to 6,423 s each on 4 vCPUs (AMD EPYC, Intel Xeon).", "r²SCAN relaxation, 124 runs (161 atoms): 119 to 1,151 s each on 16 vCPUs (AMD EPYC, Intel Xeon).", "HSE06 single point, 4 runs (161 atoms): 482 to 932 s each on 16 vCPUs (AMD EPYC, Intel Xeon)."]}